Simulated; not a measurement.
{"property": "migration barrier of a dopant or an impurity", "host": "Cu2O", "host_structure": "cuprite", "guest": "N", "defect": "interstitial N", "charge": 1, "unpaired_electrons": 2, "choice_of_charge": "A rough first look in r²SCAN tried the charges +3, +1, −1 and −3, and set aside +3 and −3, for which it had no lowest form that held its carriers. This one was taken as the lowest of the rest over part of the gap. It needn't be the stable one at a given Fermi level.", "definition": "The highest point of the lowest path that was found on which the guest can travel without end in at least one direction, counted from the defect's lowest form (a form is a relaxed local minimum), at a fixed charge and spin. As for diffusion in equilibrium, the path needn't pass through that form, though a guest that starts there has to get out of it first. The guest may take a host atom's site while that atom stays beside it (within 3.3 Å for the lowest form, unless the path has a lower one, and about 4.7 Å on the way, or 0.3 Å more in the larger cell). It leaves out the energy to form the defect, and any trapping at others.", "method": "Plane-wave PAW DFT in our DFT code, on the host's r²SCAN lattice, with the supercell fixed and all atoms free. Forms were relaxed from many starts and joined by climbing-image elastic bands, in r²SCAN at 420 eV, in 96 sites with one mean-value k-point. The search then went on from its low forms and hops in 192 sites with one mean-value k-point. In all it took 389 relaxations and 385 bands in r²SCAN. r²SCAN's barrier is from single points on the deciding structures, at 520 eV with 2×2×2 k-points. HSE06's adds to each of those the change from r²SCAN to HSE06 in the 96-site cell, where both relaxed the forms and the bands. HSE06 had no search of its own. The number of unpaired electrons was held, and a path on which it changes could be lower. A charged cell has a uniform background, and no correction, which would nearly cancel in a barrier. There is no zero-point, thermal, spin–orbit or added dispersion term.", "known_errors": "Against measured barriers of interstitials, r²SCAN missed 13 in covalent semiconductors, mostly silicon, by 0.11 eV on average (at worst 0.75 too low); 5 of H, Li and He in TiO₂, SnO₂ and In₂O₃ by 0.42 eV on average (at worst 1.15 too low); and 10 loosely measured ones, most in nitrides, by 0.43 eV on average (at worst 1.15 too low). HSE06 did about as well. None was of a halogen or in HfO₂, ZrO₂ or Al₂O₃, and a measured barrier can include trapping or be along a harder direction. The search can miss a lower form or path. A second one, with other random starts and twice the effort, moved 3 of 97 barriers by over 0.1 eV. VASP, on the same structures, came within 0.02 eV of 18 r²SCAN barriers of closed-shell defects in hosts with a gap, on average, and 0.11 at worst.", "migration_barrier_eV": {"r2SCAN": 1.11, "HSE06": 1.04}, "r2SCAN_barrier_is_for_travel": "in all three dimensions", "directions": {"about": "These are r²SCAN's as relaxed, and those by extent count from form A. Directions and planes are in the conventional cell, and stand for their equivalents, which together may span more dimensions than one path does. All but the lowest had a lighter search, and so are upper bounds.", "r2SCAN_barriers_by_extent_of_travel_eV": {"in all three dimensions": 1.15}, "if_it_never_rests_on_a_host_site": {"r2SCAN_barrier_eV": 0.39, "from_a_form_whose_r2SCAN_energy_is_eV": 0.76, "which_is": "N between the sites. Nearest to the guest are 4 Cu at 1.91 to 1.94 Å."}}, "path": {"about": "Structures and energies here are r²SCAN's as relaxed, before the final single points, and energies count from form A. A letter stands for all of a form's copies by symmetry, and a hop may be taken either way. Up to five of the lowest forms are listed, with those on the path. Other atoms than those named may lie well off their sites.", "forms": {"A": {"r2SCAN_energy_eV": 0.0, "is": "N 0.5 Å from a site of O, with a displaced O atom 2.5 Å from it. Nearest to the guest are 4 Cu at 1.78 to 1.85 Å."}, "B": {"r2SCAN_energy_eV": 0.06, "is": "N on a site of O, with a displaced O atom 2.8 Å from it. Nearest to the guest are 4 Cu at 1.80 to 1.83 Å."}, "C": {"r2SCAN_energy_eV": 0.64, "is": "N on a site of O, with a displaced O atom 3.0 Å from it. Nearest to the guest are 4 Cu at 1.80 to 1.82 Å."}, "D": {"r2SCAN_energy_eV": 0.64, "is": "N 0.4 Å from a site of O, with a displaced O atom 2.6 Å from it. Nearest to the guest are 4 Cu at 1.77 to 1.84 Å."}, "E": {"r2SCAN_energy_eV": 0.76, "is": "N between the sites. Nearest to the guest are 4 Cu at 1.91 to 1.94 Å."}, "F": {"r2SCAN_energy_eV": 1.03, "is": "N between the sites. Nearest to the guest are 5 Cu at 1.94 to 2.10 Å."}, "G": {"r2SCAN_energy_eV": 1.06, "is": "N between the sites. Nearest to the guest are 4 Cu at 1.88 to 1.96 Å."}}, "hops": [{"hop": 1, "between": ["E", "F"], "largest_moves": "Cu by 0.9 Å and N by 0.6 Å", "r2SCAN_energies_along_it_eV": [0.76, 0.79, 0.89, 1.09, 1.03]}, {"hop": 2, "between": ["F", "G"], "largest_moves": "N by 1.3 Å", "r2SCAN_energies_along_it_eV": [1.08, 1.12, 1.15, 1.09, 1.07], "is_the_highest": true, "its_moments_or_occupations_change_on_the_way": true}], "a_sequence_of_hops_that_repeats": [1, 2, 2, 1], "at_the_highest_saddle": "Nearest to the guest are 4 Cu at 1.87 to 2.05 Å.", "in_HSE06": "Its value is from another path than this one, which comes close in r²SCAN."}, "other_spins_with_energies_over_this_lowest_form": [{"unpaired_electrons": 0, "is_a_closed_shell": true, "lowest_form_eV": {"r2SCAN": 0.15, "HSE06": 0.96}, "top_of_its_path_eV": {"r2SCAN": 1.33, "HSE06": 2.06}}, {"unpaired_electrons": 4, "lowest_form_eV": {"r2SCAN_in_the_smaller_cell": 0.12}, "top_of_its_path_eV": {"r2SCAN_in_the_smaller_cell": 1.25}}], "r2SCAN_as_relaxed_by_sites_in_the_supercell_eV": {"96": 1.04, "192": 1.15, "96, for the larger cell's form and saddle": 1.04}, "structures": {"about": "The cells are the host's r²SCAN ones. The atoms are those within 4.5 Å of the guest, in Å from it, as r²SCAN relaxed them. The saddle needn't lie beside the lowest form.", "space_group": "Pn-3m (224)", "conventional_cell_ang": [[4.246, 0.0, 0.0], [0.0, 4.246, 0.0], [0.0, 0.0, 4.246]], "supercell_ang": [[8.491, 8.491, 8.491], [-8.491, 8.491, -8.491], [-8.491, 8.491, 8.491]], "lowest_form": ["N 0.00 0.00 0.00", "Cu 1.11 -0.82 1.13", "Cu -1.11 -0.82 -1.12", "Cu -1.01 1.18 1.00", "Cu 1.00 1.19 -1.00", "O -0.01 2.54 0.00", "Cu 1.06 -2.78 -1.05", "Cu -1.06 -2.79 1.05", "Cu -1.04 -0.60 3.10", "Cu 1.04 -0.60 -3.10", "Cu 3.12 -0.60 -1.03", "Cu -3.12 -0.60 1.03", "O -2.12 -1.72 2.10", "O 2.12 -1.71 -2.11", "O 2.25 -1.73 2.26", "O -2.25 -1.73 -2.26", "Cu 3.16 1.56 1.09", "Cu 1.08 1.55 3.18", "Cu -3.17 1.56 -1.09", "Cu -1.09 1.56 -3.18", "O 2.03 2.44 -2.03", "O -2.04 2.43 2.03", "O 0.00 -3.86 -0.01", "O 2.06 2.66 2.08", "O -2.07 2.66 -2.08", "Cu 1.03 3.86 1.05", "Cu -1.04 3.86 -1.05", "O -0.03 0.44 -4.19", "O 0.02 0.44 4.19", "O 4.19 0.45 0.04", "O -4.19 0.45 -0.04", "Cu 3.26 -2.77 1.13", "Cu -3.26 -2.77 -1.13", "Cu 1.13 -2.77 3.26", "Cu -1.13 -2.77 -3.27"], "highest_saddle": ["N 0.00 0.00 0.00", "Cu -0.76 -0.04 1.71", "Cu 1.77 0.39 0.57", "Cu -0.73 0.12 -1.80", "Cu -0.69 -1.92 0.06", "Cu -0.31 2.28 0.54", "O 0.80 1.43 1.78", "O -2.01 -1.02 -1.00", "O 2.66 -0.74 -0.66", "Cu -2.88 0.10 0.20", "O 0.50 1.21 -2.72", "Cu 1.66 -1.84 -1.77", "O 0.50 -2.85 1.22", "Cu 1.62 2.32 -1.76", "Cu 1.60 -1.90 2.37", "O -1.45 3.18 -0.64", "O -1.50 -0.65 3.35", "Cu -2.60 2.26 -1.75", "Cu -2.62 -1.81 2.42", "O 0.59 -2.90 -2.85", "O -3.68 1.29 1.37", "Cu 3.74 0.26 -1.76", "Cu 1.82 2.53 2.72", "Cu 1.59 0.23 -3.84", "Cu -2.93 -2.10 -2.08", "Cu 3.74 -1.85 0.33", "Cu -2.61 2.35 2.43", "Cu 1.61 -3.96 0.26", "Cu -0.50 -1.88 -3.93", "O 2.72 3.38 -0.73", "Cu -0.50 -3.98 -1.82", "O 2.66 -0.86 3.46", "Cu 3.78 2.34 0.35", "Cu 3.75 0.22 2.44", "Cu -0.49 2.29 -3.84"]}, "warnings_in_any_run_including_those_set_aside": {"cutoff_below_recommended": "The cutoff of 420 eV is below the recommended 500 eV.", "changed_spin": "The magnetic moment of an atom or the cell changed by 0.1 Bohr magnetons between two SCF runs.", "changed_orbitals": "An atom's p, d or f electrons moved to other orbitals or atoms between two SCF runs.", "lost_moment": "At image 1 and image 2: An atom or the cell lost its initial magnetic moment.", "changed_order": "The magnetic order differs from the initial order or from that of an earlier SCF run.", "neb_electronic_states": "The barrier may be based on energies from two different electronic states.", "neb_end_point": "The first end point is at least 0.056 eV higher than another geometry on the same side of the energy maximum, so the barrier from this end point is underestimated.", "saddle_point": "The electronic state is probably a saddle point of the energy.", "barrier_in_doubt": "The path is highest at an end point, so it has no barrier, to the accuracy of force_tolerance.", "excitonic_instability": "At image 2: This calculation may have missed a lower-energy state that has a band gap or unpaired electrons.", "gap_may_close": "The band gap may be spurious or overestimated because this calculation uses exact exchange with too few k-points."}, "run_times": ["a first look at one charge, with several r²SCAN relaxations side by side, in our DFT code (97 atoms): 606 s on 16 vCPUs (AMD EPYC).", "a stretch of the search, which is many r²SCAN relaxations and elastic bands, in our DFT code, 29 runs (97 to 193 atoms): 657 to 7,834 s each on 16 vCPUs (AMD EPYC, Intel Xeon).", "r²SCAN single point, in our DFT code, 11 runs (97 atoms): 22 to 51 s each on 16 vCPUs (AMD EPYC).", "a stretch of the search, which is many r²SCAN relaxations and elastic bands, in our DFT code, 11 runs (193 atoms): 1,557 to 7,853 s each on 32 vCPUs (AMD EPYC).", "r²SCAN single point, at the higher cutoff and on the finer mesh, in our DFT code, 20 runs (193 atoms): 356 to 802 s each on 16 vCPUs (AMD EPYC, Intel Xeon).", "relaxations in r²SCAN and then in HSE06, in our DFT code, 6 runs (97 atoms): 187 to 575 s each on 16 vCPUs (AMD EPYC).", "elastic bands in r²SCAN and then in HSE06, with their ends' relaxations, in our DFT code, 14 runs (97 atoms): 1,316 to 4,108 s each on 16 vCPUs (AMD EPYC, Intel Xeon).", "HSE06 single point, in our DFT code, 3 runs (97 atoms): 187 to 397 s each on 16 vCPUs (AMD EPYC).", "r²SCAN single points that test a closed shell against spin-polarised states, in our DFT code (193 atoms): 855 s on 16 vCPUs (Intel Xeon).", "r²SCAN and HSE06 single points that test a closed shell against spin-polarised states, in our DFT code, 2 runs (97 atoms): 1,035 to 1,553 s each on 16 vCPUs (AMD EPYC)."]}